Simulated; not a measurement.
{"property": "capture of carriers at a defect's level", "host": "monoclinic HfO₂", "formula": "HfO2", "space_group": "P2_1/c", "defect": "Si on a site of Hf next to an interstitial N", "symbol": "Si_Hf–N_i", "level": "(-1/-2)", "method": "Every value is calculated by DFT, and not measured, in our plane-wave PAW DFT code. Each is under its method's name: the screened hybrid HSE06; DD-r²SCAN, which is r²SCAN with a share of 1/ε∞ = 0.22 of unscreened exact exchange; the middle-range hybrid HISS; or plain r²SCAN, whose gap is too narrow. The cell has 144 sites, on r²SCAN's lattice, with one mean-value k-point and smooth cutoffs centred on 510 eV (HSE06 and HISS) and 540 eV (DD-r²SCAN and r²SCAN). Each charge's start came from a search of many sites, shapes and spins in r²SCAN and HSE06, on an earlier build. HSE06 relaxed those starts. To find two states that a downhill path joins, one charge's structure is then given the other charge and relaxed. Each method relaxed both states at those spins, and followed each along the line through the minima, with closed shells kept unpolarised. Lower electronic states were searched for at both minima's structures, and not at the other points. The points take a looser SCF tolerance than the default, which moved a test's energy by under 0.2 meV. Where the carrier leaves its orbital on the defect, the difference of the two curves is extended as a straight line. Levels have Kumagai and Oba's correction (Phys. Rev. B 89, 195205), and count from that method's own band edges. The ions beyond the cell are added, as a second vibration that a point charge displaces, to the relaxation energies, Huang–Rhys factors, light, barriers and cross-sections. Cross-sections follow Alkauskas, Yan and Van de Walle (Phys. Rev. B 90, 075202), on each method's anharmonic curves. All take HSE06's electron–phonon coupling with the bands within 26 meV of the edge, uncorrected for the cell's charge, and a point charge's Sommerfeld factor at HSE06's harmonic mean mass. That analysis is by our own code. There is no spin–orbit coupling, dispersion term, vibrational entropy or narrowing of the gap by vibrations.", "lab_check": {"result": "This kind missed most of the marks that were set before it was compared with measurements. Only its levels passed. The figures are HSE06's, mostly for Si, Ge and GaN, and no gate oxide or silicon nitride was checked.", "levels": "Passed in HSE06 and DD-r²SCAN, and missed in the other two. 55 of 57 were found, and missed by 0.13 eV on average (10% of the gap), and by up to 0.67. DD-r²SCAN's missed by 0.13, HISS's by 0.18 and r²SCAN's by 0.28. Differences within a host missed by 0.14 eV, which is 90% of their mean size, though those over 0.2 eV had the right sign in 93% of pairs. The only three in oxides (Ga₂O₃ and ZnO) were all about 0.4 eV too shallow (34 to 71% of their depth). HSE06's gaps of GaN and AlN are 8% too narrow, and the other hybrids' 5 to 16% too wide. Oxides' gaps may be further off.", "relaxation_energies": "Missed. 20 were too large by 0.17 eV on average (53% of the measured mean), as an offset and not a factor, and the other hybrids' were larger still. In GaN about 0.07 eV of that comes from how the measured ones are defined. Changes within a host were good to 28%, and those over 0.1 eV had the right sign in 96% of pairs. Ten phonon energies were 37% too low, largely as they leave out the ions beyond the cell.", "light": "Missed. All 16 energies were too low, by 0.45 eV on average (17%; DD-r²SCAN's missed by 12% and HISS's by 11%) and by up to 1.3 in ZnO, though changes over 0.2 eV within a host all had the right sign. Ten widths in GaN were within 11% on average, but their order was unreliable.", "cross_sections": "Missed badly. 30 of 44 got a value. The 16 that release under three times their relaxation energy were off by a median factor of 10, and by up to 10⁵. The other 14 were off by a median factor of about 6,000, and by up to 10¹⁰ or more, nearly all too low, as were all 7 at attractive centres.", "barriers": "Missed. The cross-sections' own had a value for only 11, which missed by 0.02 eV on average, or as much as their size. Of the 16 classical barriers on the curves, 8 were under 0.1 eV, and the rest were 0.12 to 2.3 eV. So a high barrier or a small cross-section here doesn't show that the real capture is slow."}, "known_error": "A random sample, of 69 levels of 25 defects, was repeated in HSE06 in a cell about twice as large, at one k-point. In gaps over 2 eV the levels moved by 0.3% of the gap on average, the relaxation energies by 1.5% of their mean and the barriers by 5% of theirs. In narrower gaps those were 1.3%, 7% and 27%, the last mostly in a few cases. Cross-sections typically moved under twofold, but at worst by over 10⁵ (in Ge). By the later, fuller set of those repeats, about one in nine distances between the minima, and one in seven Huang–Rhys factors, moved by 10% or more. Searching 26 crossings in all coordinates changed their barriers by about 20% of their mean, and lowered 5 by over 0.1 eV. In a small cell, VASP's HSE06 repeated 172 sums of the two relaxation energies to 0.3% of their mean in the wider gaps, and to 0.5% in the narrower. In one more it ended in another electronic state, and was 55% higher. A barrier that rests on an extended curve is rough. Searching 61 defects again, with three times the random moves, found a lower state at 7 of their 183 stable charges (4%).", "definitions": "Q is the mass-weighted distance along the straight line from the higher charge's minimum (x = 0) to the lower's (x = 1). A charge's relaxation energy is its energy at the other's structure above its own minimum. Its phonon energy is from the cell's curvature along Q about that minimum, and its Huang–Rhys factor counts the phonons in its relaxation. A barrier on the curves is the least classical energy at which the two states meet, with the carrier at its band's edge. Tunnelling or a crossing off the line can make a real activation energy far lower, and a repulsive centre's field adds to it. Marcus's is (released − λ)²/4λ, for the mean relaxation energy λ, where the two are within twofold. A capture is inverted if it releases more than the final charge's relaxation energy. Light's energies are vertical ones, between the level and that band's edge. They're given where they lie in the gap and both charges keep the carrier on the defect, and don't show that it glows. A width is at half height, for a Gaussian. It takes one vibration along the line for all those in the cell, and so is narrower than they would give wherever soft and stiff ones both take part. A cross-section is for direct capture by many phonons alone, into one final structure, and is the coefficient over √(3kT/m), with the density-of-states mass. It leaves out capture through excited or hydrogen-like states, other vibrations, Auger capture and light, so a real one can be far larger. The carrier is taken to be in its band, though many oxides trap holes by themselves. A host's atom between the sites, with an empty site beside it, has sometimes just swung aside by about 1 Å, with its bonds whole. A small v is a vacancy.", "notes_with_values_in_HSE06_unless_they_name_another_method": ["In this host HSE06 traps a hole with no defect, about 0.11 eV from its band's edge. So a defect binds one only by as much as its level is deeper than that.", "Some of these results are doubtful; see the notes after them."], "band_gap_eV": {"HSE06": 5.72, "DD-r²SCAN": 6.58, "HISS": 6.58, "r²SCAN": 4.59}, "level_above_valence_band_eV": {"HSE06": 3.69, "DD-r²SCAN": 3.98, "HISS": 4.26, "r²SCAN": 2.71}, "distance_between_the_minima_u½Å": {"HSE06": 4.2, "DD-r²SCAN": 4.22, "HISS": 4.25, "r²SCAN": 4.2}, "longest_move_of_an_atom_Å": {"HSE06": 0.43, "DD-r²SCAN": 0.42, "HISS": 0.43, "r²SCAN": 0.42}, "part_of_each_relaxation_energy_from_ions_beyond_the_cell_eV": 0.28, "states": [{"charge": -1, "net_spin_μB": 0, "structure_in_HSE06": "One N lies between the sites, with 1 O at 1.50 Å and 3 Hf at 2.13 to 2.32 Å. One Si lies between the sites, with 4 O at 1.62 to 1.66 Å. A 7-fold site of Hf is empty, 5.20 Å from the N and 1.26 Å from the Si. Those two atoms are 4.00 Å apart.", "relaxation_energy_eV": {"HSE06": 2.66, "DD-r²SCAN": 2.71, "HISS": 2.93, "r²SCAN": 2.26}, "phonon_energy_meV": {"HSE06": 55, "DD-r²SCAN": 55, "HISS": 59, "r²SCAN": 50}, "Huang_Rhys_factor": {"HSE06": 47.0, "DD-r²SCAN": 48.0, "HISS": 48.0, "r²SCAN": 43.0}}, {"charge": -2, "net_spin_μB": 1, "structure_in_HSE06": "One N lies between the sites, with 3 Hf at 2.14 to 2.20 Å and 6 O at 2.25 to 2.69 Å. One Si lies between the sites, with 4 O at 1.62 to 1.66 Å. A 7-fold site of Hf is empty, 5.15 Å from the N and 1.22 Å from the Si. Those two atoms are 3.97 Å apart.", "relaxation_is_a_rough_one_from_an_extended_curve_in": "HSE06 and r²SCAN", "relaxation_energy_eV": {"HSE06": 3.17, "DD-r²SCAN": 2.84, "HISS": 2.86, "r²SCAN": 2.97}, "phonon_energy_meV": {"HSE06": 34, "DD-r²SCAN": 34, "HISS": 35, "r²SCAN": 33}, "Huang_Rhys_factor": {"HSE06": 89.0, "DD-r²SCAN": 78.0, "HISS": 76.0, "r²SCAN": 85.0}}], "electron_capture": {"reaction": "Si_Hf–N_i(-1) + e⁻ → Si_Hf–N_i(-2)", "centre": "repulsive", "energy_released_eV": {"HSE06": 2.03, "DD-r²SCAN": 2.6, "HISS": 2.31, "r²SCAN": 1.88}, "barrier_rests_on_an_extended_curve_in": "HSE06, DD-r²SCAN, HISS and r²SCAN", "barrier_on_the_curves_eV": {"DD-r²SCAN": 0.08}, "Marcus's_barrier_eV": {"HSE06": 0.07, "DD-r²SCAN": 0.0, "HISS": 0.03, "r²SCAN": 0.05}, "absorbed_light_that_frees_the_carrier_eV": {"HSE06": 4.68, "DD-r²SCAN": 5.31, "HISS": 5.25, "r²SCAN": 4.14}, "direct_multiphonon_cross_section_at_300_K_cm²": {"HSE06": 2.6e-19, "DD-r²SCAN": 3.8e-18, "HISS": 1.1e-19, "r²SCAN": 3.9e-19}, "its_range_among_the_hybrids_in_decades": 1.5, "in_HSE06": {"coupling_eV_per_u½Å": 0.013, "coupling_taken_at": "Si_Hf–N_i(-2)", "Sommerfeld_factor_at_300_K": 0.009, "coefficient_at_300_K_cm³_per_s": 2.4e-12, "cross_section_cm²": {"150 K": 1.2e-20, "450 K": 1.5e-18}, "its_activation_energy_near_300_K_eV": 0.12}}, "hole_capture": {"reaction": "Si_Hf–N_i(-2) + h⁺ → Si_Hf–N_i(-1)", "centre": "attractive", "energy_released_eV": {"HSE06": 3.69, "DD-r²SCAN": 3.98, "HISS": 4.26, "r²SCAN": 2.71}, "barrier_rests_on_an_extended_curve_in": "HISS", "barrier_on_the_curves_eV": {"r²SCAN": 0.07}, "Marcus's_barrier_eV": {"HSE06": 0.05, "DD-r²SCAN": 0.13, "HISS": 0.16, "r²SCAN": 0.0}, "emitted_light_eV": {"HSE06": 1.03, "DD-r²SCAN": 1.27, "HISS": 1.33, "r²SCAN": 0.45}, "its_width_at_0_K_eV": {"HSE06": 0.55, "DD-r²SCAN": 0.56, "HISS": 0.58}, "doubts_on_the_cross_section": "In r²SCAN the curves cross close to the minimum at which the coupling was taken, where a coupling that is linear in the move vanishes, so the cross-section may be off tenfold or more, mostly by being too small. An attractive centre often captures much faster through its hydrogen-like states.", "direct_multiphonon_cross_section_at_300_K_cm²": {"HSE06": 1.9e-18, "DD-r²SCAN": 1.1e-19, "HISS": 7.8e-20, "r²SCAN": 1.2e-16}, "its_range_among_the_hybrids_in_decades": 1.4, "in_HSE06": {"coupling_eV_per_u½Å": 0.0047, "coupling_taken_at": "Si_Hf–N_i(-2)", "Sommerfeld_factor_at_300_K": 30.0, "coefficient_at_300_K_cm³_per_s": 1.3e-11, "cross_section_cm²": {"150 K": 8.7e-19, "450 K": 4.9e-18}, "its_activation_energy_near_300_K_eV": 0.05}}, "agreement_between_methods": {"the_level_lies": {"in the gap's upper half": "HSE06, DD-r²SCAN, HISS and r²SCAN"}, "the_lower_barrier_on_the_curves_is": {"the electron's": "HSE06, DD-r²SCAN and HISS", "the hole's": "r²SCAN"}, "the_electron's_capture_is": {"not inverted": "HSE06, DD-r²SCAN, HISS and r²SCAN"}, "the_hole's_capture_is": {"inverted": "HSE06, DD-r²SCAN, HISS and r²SCAN"}, "range_of_λ_among_the_hybrids_as_percent_of_its_mean": 5}, "atoms_in_HSE06": {"orbital_that_takes_the_carrier": "By Löwdin's projections at x = 0.5 and one k-point, which can make like atoms differ, it has 52% on N1 (mostly p), 24% on O1 (mostly p) and 8% on Hf3 (mostly d), and 2% on the half of the atoms that is furthest from the defect.", "bonds_and_near_distances_that_change_most_Å_from_-1_to_-2": ["O1–N1 1.500 → 2.253", "Hf3–N1 2.317 → 2.143", "Hf1–O11 2.184 → 2.293", "Hf5–O1 2.127 → 2.031", "Hf3–O10 2.265 → 2.353", "Hf5–O13 2.071 → 2.148"], "columns": "atom | place at x = 0, in Å from the defect's middle | move to x = 1, in Å | moments at x = 0 and 1, in μB | Bader charges likewise", "about_those_places": "The cell is periodic, and some of these atoms lie nearer to each other, or to the defect's middle, by their images in the next cell than by these places."}, "curves_in_HSE06": {"columns": "x | Q in u½Å | the cell's energy in eV above its own minimum, of Si_Hf–N_i(-1) | of Si_Hf–N_i(-2). Brackets mark a point that the curve leaves out, as one charge's electrons are changing their state there or before it, and a dash one that wasn't obtained.", "points": ["-0.48 | -2.00 | 2.674 | –", "-0.38 | -1.60 | 1.458 | –", "-0.27 | -1.14 | 0.633 | –", "-0.19 | -0.79 | 0.268 | (2.643)", "0.00 | 0.00 | 0.000 | (2.284)", "0.25 | 1.05 | 0.283 | 1.669", "0.50 | 2.10 | 0.892 | 0.712", "0.75 | 3.15 | 1.620 | 0.162", "1.00 | 4.20 | 2.375 | 0.000", "1.23 | 5.15 | 3.052 | 0.114", "1.53 | 6.41 | 3.927 | 0.574", "1.84 | 7.72 | (4.938) | 1.398", "2.16 | 9.04 | – | 2.615"]}, "host_crystal": {"primitive_cell_Å": ["5.1136 0.0000 -0.0068", "0.0000 5.1816 0.0000", "-0.8647 0.0000 5.2237"], "supercell_matrix": [[-1, 2, -1], [1, 2, 1], [2, -1, -1]], "nearest_image_Å": 12.4, "means_over_directions_in_r²SCAN": {"optical_permittivity": 4.55, "static_permittivity": 17.6, "mean_longitudinal_optical_phonon_meV": 83}, "masses_of_one_band_and_valley_in_HSE06": {"electron": {"density_of_states": 1.6, "harmonic_mean": 1.3}, "hole": {"density_of_states": 3.1, "harmonic_mean": 2.7}}}, "notes_on_the_results": {"notes_with_values_in_HSE06_unless_they_name_another_method": ["This Si_Hf–N_i(-1) lies 1.30 eV above the lowest that was found at that charge, and so is metastable. The level between the two charges' lowest states is at 4.99 eV from the valence band's edge.", "In Si_Hf–N_i(-1), Si has left its site.", "At the other charge's structure Si_Hf–N_i(-1) has a lower electronic state than the one whose values are given: by 0.17 eV in HSE06 (net spin 0 μB), 0.34 eV in DD-r²SCAN (net spin 0 μB), 0.29 eV in HISS (net spin 0 μB) and 0.18 eV in r²SCAN (net spin 0 μB).", "In Si_Hf–N_i(-1) the parts have moved apart.", "In Si_Hf–N_i(-2), Si has left its site.", "Si_Hf–N_i(-2) is never the lowest charge (a negative U), by at least 1.32 eV: -1 and -3 are equal at 3.67 eV from the valence band's edge.", "In DD-r²SCAN and HISS the carrier changes its orbital on the defect between the minima. The curves keep to one orbital, so barriers beyond that change are less sure."]}, "run_times": ["HSE06 relaxation and search for lower electronic states in our DFT code, 4 runs (145 atoms): 32 to 43 s each on one H100.", "HSE06 in our DFT code: both charges' relaxations, the points of both curves, and the searches for lower electronic states (145 atoms): 337 s on one H100.", "HSE06 relaxation of the perfect supercell, and band edges in the primitive cell, in our DFT code (144 atoms): 19 s on one H200.", "HSE06 electron–phonon couplings with the band edges in our DFT code (145 atoms): 169 s on one H100.", "DD-r²SCAN in our DFT code: both charges' relaxations, the points of both curves, and the searches for lower electronic states (145 atoms): 321 s on one H100.", "DD-r²SCAN relaxation of the perfect supercell, and band edges in the primitive cell, in our DFT code (144 atoms): 17 s on one H200.", "HISS in our DFT code: both charges' relaxations, the points of both curves, and the searches for lower electronic states (145 atoms): 414 s on one H100.", "HISS relaxation of the perfect supercell, and band edges in the primitive cell, in our DFT code (144 atoms): 49 s on one H200.", "r²SCAN in our DFT code: both charges' relaxations, the points of both curves, and the searches for lower electronic states (145 atoms): 1,618 s on 32 vCPUs (AMD EPYC 9755).", "r²SCAN relaxation of the perfect supercell, and band edges in the primitive cell, in our DFT code (144 atoms): 20 s on 32 vCPUs (AMD EPYC)."]}